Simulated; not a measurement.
{"molecule": "TiI4", "what": "How titanium tetraiodide ionises, takes up an electron and breaks into ions, in the gas", "formula": "I4Ti", "about": "Each species is calculated as one molecule in vacuum, in its lowest form found. Molecules are chosen to fill series, and some have never been made.", "series": ["The ions of MI4, in the gas", "The ions of TiX4, in the gas", "The ions of TiCl₄₋ₙIₙ, in the gas", "The ions of TiIₙ, in the gas", "Ions by the loss of I from MI4, in the gas", "Ions by the loss of X from TiX4, in the gas", "Ions by the loss of I from TiIₙ, in the gas"], "method": {"program": "PySCF 2.15.1, with density fitting. Our own code converges most of its orbitals, by direct minimisation, moves the atoms, and does some of its sums in a faster order.", "structures": "Relaxed in ωB97X-D3(BJ) and def2-TZVP (def2-SVP on C and H past 12 atoms), with core potentials beyond Kr, and with diffuse s and p functions for an anion. Differences of its forces gave the harmonic vibrations. Hirshfeld's charges and spins rest on spherical, spin-restricted Hartree–Fock atoms in their ground configurations, with fractional fillings.", "search": "A neutral's shapes, conformers and spins were searched with the learned potential OrbMol-v2, and then with DFT. Each ion was relaxed in its likely spins, first in def2-SVP, from the neutral's structure, from forms that the potential proposed and, with up to 8 atoms, from stretched and bent ones. It's the lowest form that any start reached, even if its bonds changed. Other isomers weren't searched for, and may lie lower.", "energies": "Differences of single points on those structures, with all electrons and scalar relativity (X2C), in x2c-TZVPPall with diffuse s, p and d functions (on H, x2c-TZVPall with a diffuse s). Each electronic state is the lowest found in ωB97X-D3(BJ), and the other methods start from it. Open shells are unrestricted, and so is a singlet where that was found to lower it. The main method is ωB97M-V, whose VV10 term is added after convergence, and B2GP-PLYP is a double hybrid. Each species has the spin that is lowest in ωB97M-V, unless all three other functionals put another lower. PBE0, and r²SCAN more so, tend to spread a hole or an extra electron too widely, which makes such ions too stable. An anion counts only if it holds its electron, in ωB97M-V and at its own structure, since the energy of one that doesn't depends on the basis.", "CCSD(T)": "On BHandHLYP's determinant of the same state, in x2c-QZVPPall with diffuse s to f functions (on H, x2c-TZVPPall with diffuse s and p). The empty orbitals are cut to the natural ones with fillings over about 10⁻⁴, and MP2 adds the rest. The valence is correlated, with the outer core of groups 1 to 12 and the filled d shell of groups 13 and 14. It isn't extrapolated to a complete basis.", "shared_terms": "Every method's value includes the same spin–orbit shift, from two-component X2C with Boettger's screening, in a split-valence basis, with 30% exact and 70% non-collinear Slater exchange, whose spin part is scaled where a transition metal's spin would otherwise change. In tests that scaling itself lowered a state by up to 0.14 eV (2% of an ionisation energy), and which states had it isn't recorded. The shift can also miss much of a degenerate level's lowering, which matters most in small radicals of heavy metals. Adiabatic values and thresholds are for 0 K, with the same unscaled zero-point energies. Vertical ones have none. An affinity is positive where the anion lies below the neutral.", "neutrals_whose_search_was_refined_in_PBE0-D3(BJ)_in_dft": ["TiI4", "TiI3"]}, "checks_against_measurements": ["On 24 measured vertical ionisation energies of transition metals' compounds (d⁰ and d¹⁰ halides and oxides, metallocenes and two carbonyls), ωB97M-V is off by a mean of 0.22 eV (2.3%), which passes the limit of 5% that was set beforehand, as do its trends. Its mean signed error is -0.7%, and its largest is 0.64 eV. Its differences between related molecules are 32% off, and 27 of the 30 that are clearly not zero have the right sign. The other methods' mean errors are PBE0-D3(BJ) 3.5% on 24, r²SCAN-D4 4.2% on 24, B2GP-PLYP-D3(BJ) 4.2% on 24, CCSD(T) 1.6% on 16.", "On 23 measured adiabatic ionisation energies of transition metals' compounds (small oxides, carbonyls, Cp compounds and three monofluorides), ωB97M-V is off by a mean of 0.22 eV (2.9%), which passes the limit of 5% that was set beforehand, as do its trends. It had no case like this one, so this counts as unchecked.", "On 36 measured adiabatic electron affinities of transition metals' compounds (mostly oxides and carbonyls, with only two halides), ωB97M-V is off by a mean of 0.20 eV (9.8%), which passes the limit of 12% that was set beforehand, as do its trends. It had no case like this one, so this counts as unchecked.", "On 14 measured vertical detachment energies (two thirds of them of metal halides' closed-shell anions), ωB97M-V is off by a mean of 0.13 eV (2.7%), but that is too few to judge. It gave no value for 1 more. Its mean signed error is -2.0%, and its largest is 0.22 eV. Its differences between related molecules are 17% off, and 5 of the 5 that are clearly not zero have the right sign. The other methods' mean errors are PBE0-D3(BJ) 11.1% on 14, r²SCAN-D4 15.0% on 14, B2GP-PLYP-D3(BJ) 5.4% on 14, CCSD(T) 1.2% on 14.", "On 16 measured thresholds of dissociative ionisation (of halomethanes, three hydrides and three carbonyls), ωB97M-V is off by a mean of 0.25 eV (2.1%), which passes the limit of 3% that was set beforehand, as do its trends. It had no case like this one, so this counts as unchecked.", "Vertical affinities and the other thresholds have no check of their own."], "check_of_the_search": "120 of these molecules, of up to 25 atoms, were drawn at random and calculated again from other starts, with twice the search. Of 63 main-group ones, 59 kept their ionisation energies and adiabatic affinity within 0.05 eV (about 0.5% of an ionisation energy), and in 1 a value changed by over 0.2 eV or only one search found the ion. Of 57 with a transition metal, 54 kept their ionisation energies and adiabatic affinity within 0.05 eV (about 0.5% of an ionisation energy), and in none a value changed by over 0.2 eV or only one search found the ion.", "check_in_a_second_code": "Psi4 1.11 repeated ωB97M-V's single points for 56 small molecules drawn at random, from its own first guess and with no search for the electronic state. Of 99 adiabatic ionisation energies and affinities, 88 agree within 0.02 eV (about 0.2% of an ionisation energy, or 1% of an affinity), and 9 differ by over 0.1 eV. In 8 of those Psi4's total energies are the higher, as they would be if it stopped in a higher state. The median difference is 0.3 meV. ", "doubts": ["ωB97X-D3(BJ)'s bonds from iodine to heavy atoms are often 1 to 2% shorter than PBE0-D3(BJ)'s, and probably too short and stiff. We estimate that this lowers every method's vertical affinity and detachment energy by about 0.05 eV for each iodine, and by up to 0.3 eV (10 to 17%) in SnI4.", "Some of these results are doubtful; see the notes after them."], "ionisation": {"vertical_ionisation_energy": {"eV": {"ωB97M-V": 9.32, "PBE0-D3(BJ)": 9.02, "r²SCAN-D4": 8.85, "B2GP-PLYP-D3(BJ)": 9.11, "CCSD(T)": 9.19}, "agreement": "They agree on its sign, and span 0.47 eV (5% of ωB97M-V's).", "of_which_eV": {"spin–orbit": -0.26}}, "adiabatic_ionisation_energy": {"eV": {"ωB97M-V": 9.19, "PBE0-D3(BJ)": 9.05, "r²SCAN-D4": 9.05, "B2GP-PLYP-D3(BJ)": 9.08, "CCSD(T)": 9.17}, "agreement": "They agree on its sign, and span 0.14 eV (2% of ωB97M-V's).", "of_which_eV": {"zero-point": 0.0, "spin–orbit": -0.1}}, "the_ion's_relaxation_from_the_neutral's_structure_in_ωB97M-V_eV": -0.29, "the_orbital_that_is_emptied_in_ωB97M-V": {"percent_on": {"I 5p": 100}, "rms_radius_Å": 2.8, "without_that_electron_it_is_a": "doublet"}}, "attachment": {"vertical_electron_affinity": {"eV": {"ωB97M-V": 3.0, "PBE0-D3(BJ)": 2.64, "r²SCAN-D4": 2.26, "B2GP-PLYP-D3(BJ)": 2.05, "CCSD(T)": 2.35}, "agreement": "They agree on its sign, and span 0.95 eV (32% of ωB97M-V's).", "of_which_eV": {"spin–orbit": -0.05}}, "adiabatic_electron_affinity": {"eV": {"ωB97M-V": 3.53, "PBE0-D3(BJ)": 3.15, "r²SCAN-D4": 2.8, "B2GP-PLYP-D3(BJ)": 2.53, "CCSD(T)": 2.89}, "agreement": "They agree on its sign, and span 1.00 eV (28% of ωB97M-V's).", "of_which_eV": {"zero-point": 0.02, "spin–orbit": -0.04}}, "anion's_vertical_detachment_energy": {"eV": {"ωB97M-V": 3.65, "PBE0-D3(BJ)": 3.22, "r²SCAN-D4": 2.77, "B2GP-PLYP-D3(BJ)": 2.55, "CCSD(T)": 2.87}, "agreement": "They agree on its sign, and span 1.10 eV (30% of ωB97M-V's).", "of_which_eV": {"spin–orbit": -0.06}}, "the_ion's_relaxation_from_the_neutral's_structure_in_ωB97M-V_eV": -0.51, "the_extra_electron's_orbital_in_the_relaxed_anion_in_ωB97M-V": {"percent_on": {"Ti 3d": 74, "I 5p": 20, "beyond the free atoms' filled and partly filled shells": 6}, "rms_radius_Å": 1.5, "without_that_electron_it_is_a": "singlet"}}, "breaking": {"a_threshold_is": "The least energy that an electron has to bring, for two parts at rest in their lowest forms. An ion can appear later than that, since no barrier or rate of breaking is calculated, and attachment happens only at the molecule's resonances, which aren't calculated either. A negative threshold means that the step gives out energy. To break a bond into neutrals or an ion pair, an electron usually has to excite the molecule first, which can take several eV more than the energy given. Only the breaks that are listed were calculated, and another, such as one within a ligand or the loss of H2 or HX, may need less.", "breaks": [{"parts": [{"species": "TiI3", "name": "titanium triiodide", "spins": {"TiI3": "doublet", "TiI3⁺": "singlet", "TiI3⁻": "triplet"}, "in_ωB97M-V_eV": {"adiabatic ionisation energy": 8.62, "adiabatic electron affinity": 2.84}}, {"species": "I", "name": "iodine atom", "spins": {"I": "doublet", "I⁺": "triplet", "I⁻": "singlet"}, "in_ωB97M-V_eV": {"adiabatic ionisation energy": 10.32, "adiabatic electron affinity": 2.92}}], "thresholds": [{"bond dissociation energy at 0 K": "TiI4 → TiI3 + I", "eV": {"ωB97M-V": 2.03, "PBE0-D3(BJ)": 2.43, "r²SCAN-D4": 2.69, "B2GP-PLYP-D3(BJ)": 3.07, "CCSD(T)": 2.61}, "agreement": "They agree on its sign, and span 1.04 eV (51% of ωB97M-V's).", "of_which_eV": {"zero-point": -0.03, "spin–orbit": -0.27}}, {"dissociative ionisation": "e⁻ + TiI4 → TiI3⁺ + I + 2 e⁻", "eV": {"ωB97M-V": 10.65, "PBE0-D3(BJ)": 10.73, "r²SCAN-D4": 10.7, "B2GP-PLYP-D3(BJ)": 10.73, "CCSD(T)": 10.61}, "agreement": "They agree on its sign, and span 0.12 eV (1% of ωB97M-V's).", "of_which_eV": {"zero-point": -0.02, "spin–orbit": -0.32}, "dissociation_energy_of_TiI4⁺_into_these_in_ωB97M-V_eV": 1.46}, {"dissociative ionisation": "e⁻ + TiI4 → TiI3 + I⁺ + 2 e⁻", "eV": {"ωB97M-V": 12.36, "PBE0-D3(BJ)": 12.8, "r²SCAN-D4": 13.08, "B2GP-PLYP-D3(BJ)": 13.34, "CCSD(T)": 12.87}, "agreement": "They agree on its sign, and span 0.98 eV (8% of ωB97M-V's).", "of_which_eV": {"zero-point": -0.03, "spin–orbit": -0.48}, "dissociation_energy_of_TiI4⁺_into_these_in_ωB97M-V_eV": 3.16}, {"dissociative attachment": "e⁻ + TiI4 → TiI3⁻ + I", "eV": {"ωB97M-V": -0.8, "PBE0-D3(BJ)": -0.13, "r²SCAN-D4": 0.35, "B2GP-PLYP-D3(BJ)": 0.65, "CCSD(T)": 0.13}, "agreement": "They disagree on its sign, and span 1.45 eV (181% of ωB97M-V's).", "of_which_eV": {"zero-point": -0.05, "spin–orbit": -0.24}, "dissociation_energy_of_TiI4⁻_into_these_in_ωB97M-V_eV": 2.72}, {"dissociative attachment": "e⁻ + TiI4 → TiI3 + I⁻", "eV": {"ωB97M-V": -0.89, "PBE0-D3(BJ)": -0.53, "r²SCAN-D4": -0.31, "B2GP-PLYP-D3(BJ)": 0.16, "CCSD(T)": -0.32}, "agreement": "They disagree on its sign, and span 1.05 eV (118% of ωB97M-V's).", "of_which_eV": {"zero-point": -0.03, "spin–orbit": 0.04}, "dissociation_energy_of_TiI4⁻_into_these_in_ωB97M-V_eV": 2.64}, {"ion pair": "e⁻ + TiI4 → TiI3⁺ + I⁻ + e⁻", "eV": {"ωB97M-V": 7.73, "PBE0-D3(BJ)": 7.76, "r²SCAN-D4": 7.7, "B2GP-PLYP-D3(BJ)": 7.82, "CCSD(T)": 7.67}, "agreement": "They agree on its sign, and span 0.15 eV (2% of ωB97M-V's).", "of_which_eV": {"zero-point": -0.02, "spin–orbit": -0.01}}]}], "notes": ["In ωB97M-V the lowest dissociative ionisation here is e⁻ + TiI4 → TiI3⁺ + I + 2 e⁻, at 10.65 eV. It's the lowest in the other methods too.", "In ωB97M-V the lowest dissociative attachment here is e⁻ + TiI4 → TiI3 + I⁻, at -0.89 eV. It's the lowest in the other methods too."]}, "structures": [{"species": "TiI4", "spin": "singlet", "in_ωB97X-D3(BJ)": {"parts": [{"part": "Ti", "count": 1, "Hirshfeld_charge_e": 0.17}, {"part": "I", "count": 4, "distances_Å": {"Ti–I": 2.489}, "Hirshfeld_charge_e": -0.04}], "angles_degrees": {"I–Ti–I": [109, 110]}, "zero_point_energy_eV": 0.097, "harmonic_wavenumbers_cm⁻¹": "50 50 63 64 64 181 362 362 363", "atoms_Å": "Ti 0.000 0.000 0.000; I 0.595 -2.413 0.136; I 0.099 0.749 -2.372; I 1.608 1.324 1.362; I -2.305 0.339 0.876"}}, {"species": "TiI4⁺", "spin": "doublet", "⟨S²⟩_in_ωB97M-V": 0.77, "starts_relaxed": {"by the learned potential": 20, "by DFT": 8}, "in_ωB97X-D3(BJ)": {"parts": [{"part": "Ti", "count": 1, "Hirshfeld_charge_e": 0.25, "Hirshfeld_spin": -0.03}, {"part": "I", "count": 2, "distances_Å": {"Ti–I": 2.439}, "Hirshfeld_charge_e": 0.13, "Hirshfeld_spin": 0.02}, {"part": "I", "count": 2, "distances_Å": {"Ti–I": 2.555}, "Hirshfeld_charge_e": 0.25, "Hirshfeld_spin": 0.5}], "angles_degrees": {"I–Ti–I": [78, 115]}, "zero_point_energy_eV": 0.094, "harmonic_wavenumbers_cm⁻¹": "40 44 52 54 93 186 248 395 409", "atoms_Å": "Ti 0.000 0.000 0.000; I 0.488 -2.389 0.065; I -0.605 0.910 -2.309; I 1.549 1.385 1.277; I -2.466 0.607 0.277"}}, {"species": "TiI4⁻", "spin": "doublet", "⟨S²⟩_in_ωB97M-V": 0.76, "starts_relaxed": {"by the learned potential": 20, "by DFT": 8}, "in_ωB97X-D3(BJ)": {"parts": [{"part": "Ti", "count": 1, "Hirshfeld_charge_e": 0.11, "Hirshfeld_spin": 0.92}, {"part": "I", "count": 4, "distances_Å": {"Ti–I": 2.604}, "Hirshfeld_charge_e": -0.28, "Hirshfeld_spin": 0.02}], "angles_degrees": {"I–Ti–I": [107, 111]}, "zero_point_energy_eV": 0.079, "harmonic_wavenumbers_cm⁻¹": "27 41 50 51 57 151 290 292 313", "atoms_Å": "Ti 0.000 0.000 0.000; I 0.456 -2.564 0.048; I 0.364 0.776 -2.459; I 1.607 1.268 1.611; I -2.424 0.519 0.802"}}], "notes_on_the_results": {"doubts": ["ωB97M-V is 0.94 eV from CCSD(T) for e⁻ + TiI4 → TiI3⁻ + I (and over 0.35 eV for the adiabatic electron affinity, the vertical electron affinity, the anion's vertical detachment energy and 3 more thresholds), so the main value is unsure.", "CCSD(T) is unsure, since its triples move it by 1.41 eV for e⁻ + TiI4 → TiI3⁻ + I (and over 0.6 eV for the vertical electron affinity, the adiabatic electron affinity, the anion's vertical detachment energy and 3 more thresholds).", "The spin–orbit shift, which is only rough for a transition metal's ions, is 0.48 eV for e⁻ + TiI4 → TiI3 + I⁺ + 2 e⁻ (and over 0.3 eV for 1 more threshold)."]}, "run_times": ["ωB97X-D3(BJ) relaxations of a neutral species, with its vibrations, and its single points in four functionals and with spin–orbit coupling, and its ions at that structure, its Hartree–Fock orbitals and its dipole in small fields, in PySCF, 2 runs (4 to 5 atoms): 1,010 to 2,403 s each on 8 vCPUs (AMD EPYC).", "CCSD(T) in a quadruple-zeta basis, in PySCF, 12 runs (4 to 5 atoms): 111 to 4,117 s each on 16 vCPUs (AMD EPYC, Intel Xeon).", "search over the ions' shapes, conformers and spins, with the learned potential OrbMol-v2, 2 runs (4 to 5 atoms): 19 s each on 4 vCPUs (AMD EPYC).", "ωB97X-D3(BJ) relaxations of a cation, with its vibrations, and its single points in four functionals and with spin–orbit coupling, in PySCF, 2 runs (4 to 5 atoms): 1,263 to 1,310 s each on 8 vCPUs (AMD EPYC).", "ωB97X-D3(BJ) relaxations of an anion, with its vibrations, and its single points in four functionals and with spin–orbit coupling, in PySCF, 2 runs (4 to 5 atoms): 1,635 to 1,765 s each on 8 vCPUs (AMD EPYC).", "ωB97X-D3(BJ) relaxations of a neutral species, with its vibrations, and its single points in four functionals and with spin–orbit coupling, and its ions at that structure, its Hartree–Fock orbitals and its dipole in small fields, in PySCF (1 atoms): 43 s on 4 vCPUs (AMD EPYC).", "CCSD(T) in a quadruple-zeta basis, in PySCF, 3 runs (1 atoms): 11 to 45 s each on 4 vCPUs (AMD EPYC).", "ωB97X-D3(BJ) relaxations of a cation, with its vibrations, and its single points in four functionals and with spin–orbit coupling, in PySCF (1 atoms): 61 s on 4 vCPUs (AMD EPYC).", "ωB97X-D3(BJ) relaxations of an anion, with its vibrations, and its single points in four functionals and with spin–orbit coupling, in PySCF (1 atoms): 39 s on 4 vCPUs (AMD EPYC)."]}